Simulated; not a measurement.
{"property": "migration barrier, by several methods", "host": "CaF2", "host_structure": "fluorite-type", "defect": "interstitial Co", "charge": 1, "unpaired_electrons": 2, "definition": "The highest point of the lowest path that was found on which the guest can travel without end in at least one direction, counted from the defect's lowest form (a form is a relaxed local minimum), at a fixed charge and spin. As for diffusion in equilibrium, the path needn't pass through that form, though a guest that starts there has to get out of it first. The guest may take a host atom's site while that atom stays beside it (within 3.3 Å for the lowest form, unless the path has a lower one, and about 4.7 Å on the way, or 0.3 Å more in the larger cell). It leaves out the energy to form the defect, and any trapping at others. That path is r²SCAN's, for travel in all three dimensions. A rough first look in r²SCAN tried the charges +3, +2, +1 and 0. This one was taken as the lowest of those over part of the gap. It needn't be the stable one at a given Fermi level.", "in_every_method": "The structures are r²SCAN's, in fixed supercells on the host's r²SCAN lattice, and the other methods' values are at those. A method shares the doubts of those that it builds on. There is no zero-point, thermal or spin–orbit term, and the two functionals have no added dispersion term. The number of unpaired electrons is held. A charged cell has a uniform background, and no correction, which would nearly cancel in a barrier.", "check_against_measurements": "Only the two functionals were set against measurements of anything like this defect. The search can miss a lower form or path, which no later method would mend, and a measured barrier can include trapping or be along a harder direction.", "methods": [{"method": "r²SCAN", "program": "dft", "how": "Plane-wave PAW DFT, on the host's r²SCAN lattice, with the supercell fixed and all atoms free. Forms were relaxed from many starts and joined by climbing-image elastic bands, in r²SCAN at 420 eV, in 81 sites with one mean-value k-point. The search then went on from its low forms and hops in 324 sites with the Γ point. In all it took 63 relaxations and 36 bands in r²SCAN. r²SCAN's barrier is from single points on the deciding structures, at 520 eV with one mean-value k-point. Those runs were made earlier, and aren't among the times below.", "known_error": "It missed 10 loosely measured barriers of interstitials, most in nitrides, by 0.43 eV on average (at worst 1.15 too low).", "barrier_eV": 1.79}, {"method": "HSE06", "program": "dft", "how": "r²SCAN's value, plus the change from r²SCAN to HSE06 in self-consistent single points, in 81 sites at 520 eV with one mean-value k-point.", "known_error": "With its own structures it did about as well as r²SCAN on those.", "doubts": ["Some of these results are doubtful; see the notes after them."], "barrier_eV": 1.82, "notes_on_the_results": {"doubts": ["r²SCAN's value in the smaller cell, where this and the later corrections are taken, differs from the larger cell's by 0.27 eV."]}}, {"method": "RPA+ on r²SCAN's orbitals", "program": "dft", "how": "r²SCAN's value, plus the change from r²SCAN to exact exchange with random-phase correlation and a local short-range correction, evaluated once on r²SCAN's orbitals. That is for the whole cell of 81 sites at 500 eV, without the cores' correlation, at the one k-point (½, ½, 0).", "known_error": "It wasn't checked on this sort of defect, and was no nearer than r²SCAN to other guests' measured barriers. Another k-point moved its change by up to 0.24 eV in a test with a small gap, and by 0.03 or less in four others.", "barrier_eV": 1.83, "each_run_with_its_scf": ["23.2 minutes on 32 vCPUs, with 25 GiB", "24.6 minutes on 32 vCPUs, with 25 GiB"]}, {"method": "RPA+ on HSE06's orbitals", "program": "dft", "how": "HSE06's value, plus the change from HSE06 to exact exchange with random-phase correlation and a local short-range correction, evaluated once on HSE06's orbitals. That is for the whole cell of 81 sites at 500 eV, without the cores' correlation, at the one k-point (½, ½, 0).", "known_error": "It wasn't checked on this sort of defect, and was no nearer than r²SCAN to other guests' measured barriers. Other k-points moved its change by up to 0.05 eV in five hops in Si and Ge.", "barrier_eV": 1.86, "each_run_with_its_scf": ["34.7 minutes on 32 vCPUs, with 34 GiB", "32.1 minutes on 32 vCPUs, with 34 GiB"]}, {"method": "CCSD(T) embedded in RPA+", "program": "dft", "how": "The value in RPA+ on HSE06's orbitals, plus the change when coupled cluster with singles, doubles and perturbative triples replaces it for a region around the defect, in the same cell and at the same k-point. It keeps about 8 to 11 virtual natural orbitals for each occupied one, with an MP2 correction for more. The rest of the crystal stays in RPA+.", "known_error": "It wasn't checked on this sort of defect, and was no nearer than r²SCAN to other guests' measured barriers. A larger region or more virtual orbitals moved it by up to 0.03 eV in five simple closed-shell hops.", "why_null": "It wasn't run, since a region of whole shells, with all the nearest neighbours of the atoms that change, would have over about 33 occupied orbitals, the limit that was set for these machines' memory.", "barrier_eV": null}], "structures": {"about": "r²SCAN's places in the smaller cell, in Å, of the atoms near the change, at the minimum and then at the saddle, where like atoms are paired by nearness. The saddle needn't lie beside the minimum, so the arrows needn't show a single hop, and an atom's periodic image may be nearer to the guest than the place that is shown.", "unit_cell_ang": [[5.439, 0.0, 0.0], [0.0, 5.439, 0.0], [0.0, 0.0, 5.439]], "supercell_ang": [[0.0, 8.158, 8.158], [8.158, 0.0, 8.158], [8.158, 8.158, 0.0]], "atoms": ["Co 0.00 0.00 0.00 → -1.36 0.00 1.36", "F -1.24 -1.30 1.30 → -1.03 -1.73 1.69", "F -1.30 1.31 1.24 → -1.68 1.73 1.03", "F -1.30 -1.24 -1.30 → -1.46 -1.34 -1.14", "F 1.31 1.24 1.30 → 1.14 1.34 1.46", "F 1.31 -1.30 -1.24 → 1.31 -1.37 -1.33", "F 1.25 1.31 -1.31 → 1.33 1.37 -1.31", "Ca -2.85 0.03 -0.03 → -3.10 0.12 -0.38", "Ca 0.04 -0.03 2.85 → 0.38 -0.12 3.10", "F -1.42 1.43 -1.43 → -1.46 1.34 -1.47", "F 1.43 -1.43 1.43 → 1.48 -1.34 1.46", "F -1.35 1.36 4.04 → -1.26 1.34 3.85", "F -4.04 -1.36 1.35 → -3.85 -1.34 1.26", "Ca 0.04 -2.85 0.03 → 0.04 -2.81 -0.02", "Ca -0.03 2.85 -0.03 → 0.03 2.81 -0.04", "Ca -0.03 0.03 -2.85 → 0.00 0.01 -2.71", "Ca 2.85 -0.03 0.03 → 2.71 -0.01 0.00", "F -4.07 1.37 1.37 → -4.19 1.34 1.26", "F -1.37 -1.37 4.07 → -1.26 -1.34 4.19"]}, "run_times": ["r²SCAN single point, in the DFT code, 2 runs (82 atoms): 18 to 22 s each on 16 vCPUs (AMD EPYC).", "HSE06 single point, in the DFT code, 2 runs (82 atoms): 120 to 151 s each on 16 vCPUs (AMD EPYC).", "RPA+ single point on r²SCAN's orbitals, in the DFT code, 2 runs (82 atoms): 1,392 to 1,474 s each on 32 vCPUs (AMD EPYC).", "RPA+ single point on HSE06's orbitals, in the DFT code, 2 runs (82 atoms): 1,929 to 2,081 s each on 32 vCPUs (AMD EPYC)."]}